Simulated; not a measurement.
{"formula": "Zn2AuGaTe4", "space_group": "I-42m", "property": "electric field gradients and quadrupole couplings", "method": {"name": "r²SCAN+rVV10", "program": "dft", "known_error": "These runs use's own PAW data, which differ from the ground state's."}, "notes": ["The gradients are for atoms at rest. Vzz is the tensor's principal value of largest size. A coupling is the size of eQVzz/h, for the isotope's tabulated quadrupole moment Q (Stone, IAEA, INDC(NDS)-0833, 2021).", "Spin–orbit coupling is left out, which can move the gradients at and beside Au and Te. In our tests it moved some heavy elements' by next to nothing, and Bi's in Bi₂Se₃ by over half.", "The remaining notes are on the crystal's structure and ground state.", "Without spin–orbit coupling, a narrow gap in r²SCAN+rVV10 of a compound of Sb, Te, Hg or Tl can be too wide as well as too narrow.", "With spin–orbit coupling a gap in r²SCAN+rVV10 is usually too narrow, so it needn't be nearer the real one than the gap without."], "structure": {"cell": {"a": 6.161, "c": 12.129}, "sites": [["Au", "2a", 0, 0, 0], ["Zn", "4d", 0, 0.5, 0.25], ["Ga", "2b", 0, 0, 0.5], ["Te", "8i", 0.2562, 0.2562, 0.1274]], "relaxed_in": "r²SCAN+rVV10", "starting_structure": "a guess, made by putting other elements into a known structure and scaling its cell"}, "values": {"sites": {"Au": {"Vzz_1e21_V_per_m2": 1.95, "asymmetry": 0.0, "Vzz_axis": "along c", "isotope": "197Au", "quadrupole_coupling_size_MHz": 25.8, "highest_NQR_line_MHz": 12.9}, "Zn": {"Vzz_1e21_V_per_m2": 0.51, "asymmetry": 0.0, "isotope": "67Zn", "quadrupole_coupling_size_MHz": 1.51, "highest_NQR_line_MHz": 0.453}, "Ga": {"Vzz_1e21_V_per_m2": -0.89, "asymmetry": 0.0, "isotope": "69Ga", "quadrupole_coupling_size_MHz": 3.68, "highest_NQR_line_MHz": 1.84}, "Te": {"Vzz_1e21_V_per_m2": 17.6, "asymmetry": 0.25}}}, "ground_state": {"method": "r²SCAN+rVV10", "program": "dft", "energy_above_hull_meV_per_atom": 32, "magnetic_order": "none"}, "notes_on_the_results": {"notes": ["By Löwdin's projections in the DFT code, Au's d orbitals hold 9.82 electrons, and dxy + dx²−y² − (dxz + dyz)/2 − dz² is +0.01, with z along the axis of Vzz. These counts move charge from anions to cations, so they compare only between sites with like neighbours, and to about 0.03 electron. A positive imbalance makes Vzz more positive, but uneven p orbitals, which aren't counted, often outweigh it.", "The gradient at Au is less sure than the known error says. Those of linear gold(I) were 11 to 38% too small, and those of square-planar gold(III) up to 1.9 mm/s off, most of all where the measured one is near zero."]}, "run_times": {"this_property": ["r²SCAN+rVV10 single point with electric field gradients (8 atoms, 200 k-points): 16 s on 4 vCPUs (Intel Xeon).", "r²SCAN+rVV10 single point (8 atoms, 200 k-points): 35 s on 4 vCPUs (AMD EPYC).", "Together these used 3.4 vCPU-minutes."]}}